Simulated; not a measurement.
{"formula": "PuO2(SeO3)", "space_group": "P2_1/m", "property": "one free layer's structure and bands, and the energy to peel it off the crystal", "method": {"name": "r²SCAN+rVV10, with HSE06 for the gap that is marked so", "program": "dft", "known_error": "Layers with moments or a Hubbard U are all but untested against measurement, and in our tests of r²SCAN+rVV10 on others its exfoliation energies lay within the wide scatter of measurements for three crystals and 35% under the one measurement for a fourth, the gaps of 11 monolayers were on average a fifth narrower than tunnelling spectra give on a substrate (which itself narrows them), and the ionisation energies of three dichalcogenides were within 0.15 eV of the usual values on a substrate, so that with the narrow gaps their affinities came out 0.4 to 0.6 eV too large, while wide-gap BN's ionisation energy was 1.5 eV too small. Those tests were all without HSE06."}, "notes": ["Energies are for each Å² that the layer has in the crystal.", "X lies along the layer's a, and Y along its b.", "The f electrons may fill other orbitals in each run in HSE06 or with spin–orbit coupling, which isn't checked, so those gaps are less sure.", "The layer's other figures leave out spin–orbit coupling.", "The free layer keeps the order of spins that it has within the crystal, and no other was tried.", "The shortest contact between the crystal's layers is O–O.", "The layer was relaxed with about 14 Å of vacuum between its images, keeping its symmetry, and wasn't tested for distortions or unstable vibrations. Its cell is converged to about 0.3% by its stress, with any steps made between relaxations in fixed cells.", "The space group and the ground state are the bulk crystal's, as are the sizes of the errors in the later notes, though their warnings about the method hold for the layer too.", "The remaining notes are on the crystal's structure and ground state.", "A partly filled 5f shell has several states in r²SCAN, and a calculation can end in one that is up to 0.1 eV per atom above the lowest, with another gap and another ranking of the magnetic orders.", "r²SCAN puts the filled 5f levels of plutonium too high and the empty ones too low, so the real gap may be much wider than r²SCAN's, as it was by 1.5 to 2 eV in our tests of three dioxides.", "r²SCAN+rVV10 can choose the wrong magnetic order, or give one to a crystal that really has none."], "caution": "Some of these results are doubtful; see the notes after them.", "values": {"exfoliation_energy_meV_per_Å2": 21.6, "exfoliation_energy_meV_per_atom": 60, "layer_band_gap_eV": 1.53, "layer_gap_is_direct": null, "layer_least_direct_gap_within_one_spin_eV": 1.56, "layer_least_direct_gap_at": "Γ", "layer_band_gap_hse06_eV": 3.15, "layer_band_gap_with_spin_orbit_eV": 1.49, "layer_ionisation_energy_eV": 7.26, "layer_electron_affinity_eV": 5.73, "layer_magnetic_order": "ferromagnetic", "layer_net_moment_μB_per_formula_unit": 2.0, "layer_thickness_between_outermost_nuclei_Å": 3.21, "layer_strain_when_freed_percent": {"least": 0.5, "greatest": 2.5}, "layer_spacing_in_the_crystal_Å": 5.27, "shortest_contact_between_layers_Å": 2.85}, "structure": {"free_layer": {"layer_group_in_its_standard_setting": "p2_1/m11", "cell": {"a": 4.268, "b": 9.384, "gamma": 90.0}, "columns": ["element", "x", "y", "height_Å", "moment_within_its_sphere_μB"], "atoms": [["Pu", 0.0, 0.0, 0.0, 1.62], ["Pu", 0.0, 0.5, 0.0, 1.62], ["Se", 0.5772, 0.25, -1.603, 0.0], ["Se", 0.4228, 0.75, 1.603, 0.0], ["O", 0.9918, 0.577, -1.574, -0.11], ["O", 0.9918, 0.923, -1.574, -0.11], ["O", 0.9644, 0.25, -1.157, 0.0], ["O", 0.4891, 0.1084, -0.614, -0.01], ["O", 0.4891, 0.3916, -0.614, -0.01], ["O", 0.5109, 0.6084, 0.614, -0.01], ["O", 0.5109, 0.8916, 0.614, -0.01], ["O", 0.0356, 0.75, 1.157, 0.0], ["O", 0.0082, 0.077, 1.574, -0.11], ["O", 0.0082, 0.423, 1.574, -0.11]], "relaxed_in": "r²SCAN+rVV10"}, "bulk_crystal": {"cell": {"a": 4.245, "b": 9.157, "c": 5.276, "beta": 88.74}, "sites": [["Pu", "2a", 0, 0, 0], ["Se", "2e", 0.4277, 0.25, 0.6755], ["O", "2e", 1.0427, 0.25, 0.7809], ["O", "4f", -0.0193, 0.0943, 0.2862], ["O", "4f", 0.517, 0.1028, 0.8597]], "relaxed_in": "r²SCAN+rVV10", "starting_structure": "a guess, made by putting other elements into another crystal's structure, and relaxing or resizing it with learned potentials"}}, "ground_state": {"method": "r²SCAN+rVV10", "program": "dft", "energy_above_hull_meV_per_atom": 0, "magnetic_order": "ferromagnetic", "kind_of_order_is_decided_in_this_method": false}, "notes_on_the_results": {"notes": ["The layer's gap comes out indirect, with its valence top at X and its conduction bottom at Γ, but by under 0.1 eV, too little for the method to settle.", "In HSE06, by the DFT code, at the same positions and without spin–orbit coupling, the layer's gap is 3.15 eV. The crystal's gap in HSE06 is 3.01 eV.", "In the DFT code's r²SCAN+rVV10, the layer's gap is 1.49 eV with spin–orbit coupling and 1.53 eV without. The run with the coupling was started with the spins along the layer's normal.", "The layer keeps about the crystal's gap, which suggests that its f electrons fill the same orbitals. If they don't, the exfoliation energy may be far off.", "The remaining notes are on the crystal's structure and ground state.", "The ground state's moments on plutonium are the spins alone, without the orbital moments that spin–orbit coupling brings. The real moments on plutonium, and their order, may be quite different, or they may vanish.", "The magnetic order is undecided, since the lowest states are too close to rank with confidence.", "The gap depends on the order: in r²SCAN+rVV10 and on the same k-points, another state, with opposed spins and no net moment, has a gap that is 0.09 eV wider."]}, "run_times": {"this_property": ["r²SCAN+rVV10 single point, 9 runs (14 atoms, spin-polarised): from 1.7 min (18 k-points, cell with vacuum) to 5.3 min (108 k-points) on 16 vCPUs, summing to 31 min.", "r²SCAN+rVV10 relaxation in a fixed cell, 5 runs (14 atoms, 18 k-points, spin-polarised, cell with vacuum): from 2.8 min (5 steps) to 6.6 min (7 steps) on 16 vCPUs (Intel Xeon), summing to 23 min.", "r²SCAN+rVV10 single point with band energies, 7 runs (14 atoms, spin-polarised, cell with vacuum): from 61 s (18 k-points, bands at 38 k-points) to 2.2 min (18 k-points, bands at 32 k-points) on 16 vCPUs, summing to 12 min.", "HSE06 single point with band energies, 2 runs (14 atoms, 18 k-points, bands at 3 k-points, spin-polarised): 13 to 15 min each on 32 vCPUs (Intel Xeon).", "HSE06 single point with band energies, 2 runs (14 atoms, 40 k-points, bands at 3 k-points, spin-polarised): 4.3 to 6.1 min each on 16 vCPUs.", "PBEsol+U single point, 6 runs (14 atoms, spin-polarised): from 6 s (18 k-points) to 3.2 min (6 k-points, cell with vacuum) on 4 vCPUs, summing to 6.4 min.", "PBEsol+U search for the lowest filling of the orbitals, 2 runs (14 atoms, spin-polarised, light settings): 2.9 min (18 k-points) and 6.5 min (6 k-points, cell with vacuum) on 4 vCPUs.", "r²SCAN+rVV10+SOC single point with band energies (14 atoms, 12 k-points, bands at 13 k-points, cell with vacuum): 5.7 min on 16 vCPUs (Intel Xeon).", "Together these used 38 vCPU-hours."]}}